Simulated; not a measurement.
{"formula": "K2TlInSe4", "space_group": "I-4", "property": "band gap", "method": {"name": "HSE06, without phonons or spin–orbit coupling, but for the values that name the coupling", "program": "dft", "known_error": "In our tests on 150 semiconductors to which it gave 1 to 4 eV, HSE06 missed the measured gap by 0.3 eV on average, and was up to about 1 eV too narrow in ionic ones."}, "notes": ["The change that spin–orbit coupling makes to the gap is from HSE06 made self-consistent with it."], "values": {"band_gap_eV": 1.68, "gap_type": "direct", "valence_top_at": "Γ", "conduction_bottom_at": "Γ", "least_direct_gap_eV": 1.68, "band_gap_with_spin_orbit_eV": 1.64, "least_direct_gap_with_spin_orbit_eV": 1.64}, "structure": {"cell": {"a": 7.619, "c": 8.837}, "sites": [["K", "2a", 0, 0, 0], ["K", "2c", 0, 0.5, 0.25], ["Tl", "2b", 0, 0, 0.5], ["In", "2d", 0, 0.5, 0.75], ["Se", "8g", 0.1862, 0.2549, 0.6273]], "relaxed_in": "r²SCAN+rVV10", "starting_structure": "a calculated one from the Alexandria database"}, "ground_state": {"method": "r²SCAN+rVV10", "program": "dft", "energy_above_hull_meV_per_atom": 58, "band_gap_eV": 1.24, "band_gap_with_spin_orbit_eV": 1.22, "magnetic_order": "none"}, "run_times": {"this_property": ["HSE06 single point, 2 runs (8 atoms): 8 s (16 k-points) and 12 s (4×4×4 k-mesh) on 16 vCPUs (AMD EPYC).", "HSE06+SOC single point (8 atoms, 16 k-points): 81 s on 16 vCPUs (Intel Xeon).", "Together these used 27 vCPU-minutes."]}}